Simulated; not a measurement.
{"material": "amorphous ZrO₂", "defect": "Te in place of Zr", "method": "These results are calculated by density functional theory, in the hybrid HSE06 unless a key names another functional. The film is modelled by 6 periodic cells, with no surface, which were chosen from 12 for a low energy and a wide gap. First the learned potential PET-MAD-S 1.6 quenched them from the melt at about 70 K/ps, with springs to keep hot anions from pairing. r²SCAN then aged each by keeping whichever of over 100 local disturbances lowered it, and r²SCAN+rVV10 relaxed it to zero stress. Plain r²SCAN then relaxed its atoms once more. Each site is a random Zr atom of a cell. The film only relaxes about the defect, and isn't melted or annealed with it, so an impurity that was there during growth may be bonded otherwise. Our plane-wave PAW DFT code relaxed each charge at fixed volume and spin, first in r²SCAN (500 eV) from distorted starts and from the neighbouring charges' structures, and then in HSE06 (450 eV) from the best of those, at Γ. Spin–orbit coupling and zero-point motion are left out. Charged cells have Kumagai and Oba's correction, and vertical levels that of Gake et al., both in our own code, with the film's dielectric constants from perturbation theory in r²SCAN, at Γ in one to three of its cells.", "known_error": "In our tests, mostly on vacancies, H and main-group guests in oxides and nitrides, a site's thermodynamic level in HSE06 moved by 0.05 eV in VASP at the same structures (root mean square), by 0.2 in a cell four times as large, and by 0.2 with 60% more starts, which moved a mean of six sites by 0.1. Most hardly moved, and a few by 1 eV or more. Those starts moved HSE06's vertical levels by 0.4 eV, and formation energies in both HSE06 and r²SCAN by 0.2, apart from two sites in Si₃N₄. Where we compared them, HSE06's gaps of such cells lay from about 1.5 eV under measured ones (SiO₂ and AlN) to about 1 over (Nb₂O₅), so whether a level near an edge is in a real film's gap isn't settled.", "check_against_measurements": "In HSE06, eleven vertical levels in amorphous oxides were 0.9 eV from measured absorption, photoemission and detrapping energies (root mean square), which misses our bar of 0.6, though an absorption also has the attraction that these leave out. The error in a change was 1.2 eV, against 2.1 for predicting none. HSE06's thermodynamic levels in two silicate glasses failed against redox potentials in melts: under 80% of pairs were in order, and changes were worse than predicting none. A melt compensates each charge and these cells don't, and the errors follow the defect's charge, by about 1 eV for each unit.", "definitions": "A level is the Fermi level at which two relaxed charges are equal in energy, whatever barrier lies between them. A vertical level keeps the atoms of its first charge, and has no attraction between electron and hole. Each method's edges are its own highest filled and lowest empty levels of the same cell with nothing added. They can be tail states, and they and the film's own traps can lie on the miscoordinated atoms that a fast quench leaves. U is the level at which a charge gains an electron less that at which it loses one. It is given only at sites where every carrier is on or beside the defect, and the spin on the Te changes in both steps with no bond between anions made or broken, so its mean needn't be the difference of the mean levels. A carrier counts as spread if under about half of it lies in a sphere of 15 atoms' volume. So small a cell can't hold a shallow, hydrogen-like state. A state with no unpaired electron is spin-restricted. Each method has its own state of each charge, which is the lowest that it found, except that one with a spread carrier has to be 0.7 eV lower to count, and one with a carrier trapped elsewhere 0.5 eV. Charges that weren't tried can be lower, as the film itself can trap further carriers. A bond is any contact within 0.45 Å of the covalent radii's sum that no third atom bridges at over 80°. Formation energies have the Fermi level at the method's own valence edge, and exchange atoms with trigonal Te and ω-Zr. They leave out what the glass itself gained, where undoing the defect shows a gain. If the Te held all the change, its formal valence would be the charge plus 4. An atom's spin or share is that in its Voronoi cell.", "charges_tried": ["+2", "+1", "0", "−1"], "site": "1 of 6", "place_angstrom": [3.86, 4.08, 2.33], "bonds_of_the_Zr_that_was_there_in_r2scan": "O at 1.94, O at 2.09, O at 2.10, O at 2.11, O at 2.18, O at 2.40 Å", "the_host_cells_atoms_by_number_of_bonds_in_r2scan": {"O": {"2": 1, "3": 48, "4": 23}, "Zr": {"5": 1, "6": 12, "7": 23}}, "structure_before_relaxing_made_from_the_r2scan_host": {"lattice_angstrom": [[10.781, -0.243, 0.271], [-0.239, 11.402, 0.036], [0.272, 0.034, 10.858]], "positions_angstrom": {"O1": [11.08, 0.84, 10.55], "O2": [0.97, 1.37, 7.25], "O3": [10.12, 6.13, 8.56], "O4": [5.57, 4.63, 1.1], "O5": [1.54, 9.35, 1.35], "O6": [9.0, 8.12, 9.72], "O7": [5.75, 11.24, 7.45], "O8": [2.54, 5.81, 5.42], "O9": [9.94, 6.13, 0.72], "O10": [10.01, 3.56, 1.99], "O11": [0.52, 10.02, 9.43], "O12": [8.1, 4.27, 5.64], "O13": [11.04, 8.69, 3.85], "O14": [5.45, 4.95, 3.89], "O15": [10.36, 9.97, 7.36], "O16": [4.99, 7.62, 0.93], "O17": [-0.52, 7.84, 6.15], "O18": [5.62, 1.86, 1.36], "O19": [8.41, 4.07, 10.84], "O20": [6.07, 11.73, 3.92], "O21": [2.15, 5.17, 8.2], "O22": [10.06, 2.67, 4.63], "O23": [7.68, 6.67, 6.72], "O24": [0.89, 3.88, 10.21], "O25": [4.41, 1.62, 6.08], "O26": [2.54, 5.73, 0.32], "O27": [3.29, 10.88, 4.7], "O28": [9.12, -0.2, 4.6], "O29": [1.23, 0.35, 2.14], "O30": [2.76, -0.11, 10.47], "O31": [3.28, 3.02, 0.6], "O32": [5.83, 7.79, 3.59], "O33": [5.27, 1.02, 9.83], "O34": [-0.43, 5.56, 4.37], "O35": [0.93, 6.89, 2.11], "O36": [8.14, 5.87, 2.97], "O37": [4.39, 6.22, 8.71], "O38": [1.71, 8.08, 8.19], "O39": [9.53, 9.22, 1.45], "O40": [6.79, 6.54, 9.44], "O41": [3.18, 8.34, 5.77], "O42": [7.19, 1.91, 5.92], "O43": [7.02, 2.24, 8.62], "O44": [8.09, 4.61, 8.17], "O45": [1.83, 4.36, 2.76], "O46": [7.95, 9.43, 6.35], "O47": [5.34, 3.95, 9.29], "O48": [3.11, 2.7, 8.68], "O49": [8.62, 0.52, 7.54], "O50": [9.14, 12.41, 2.06], "O51": [3.34, 8.42, 10.37], "O52": [5.46, 3.86, 6.73], "O53": [7.6, 7.27, 0.99], "O54": [1.35, 13.51, 4.16], "O55": [4.26, 8.84, 8.1], "O56": [7.71, 1.47, 0.09], "O57": [8.6, 8.17, 4.15], "O58": [2.2, 3.26, 6.22], "O59": [4.01, -0.4, 2.04], "O60": [6.9, -1.09, 1.78], "O61": [2.76, 11.06, 7.49], "O62": [4.19, 2.66, 3.62], "O63": [8.66, 10.75, 9.94], "O64": [9.89, 2.33, 8.91], "O65": [3.8, 6.16, 2.57], "O66": [6.35, 9.64, 9.93], "O67": [5.17, 6.74, 6.21], "O68": [7.3, 2.79, 3.3], "O69": [0.91, -0.24, 4.74], "O70": [3.38, 8.62, 3.16], "O71": [10.54, 3.9, 6.92], "O72": [5.75, 9.67, 5.21], "Zr73": [6.19, 6.28, 2.16], "Zr74": [4.95, 2.17, 7.93], "Zr75": [7.76, 9.18, 0.33], "Zr76": [7.16, 0.15, 9.12], "Zr77": [3.02, 6.83, 7.28], "Zr78": [8.75, 6.02, 10.06], "Zr79": [9.77, 7.43, 2.54], "Zr80": [0.27, 10.77, 0.55], "Zr81": [10.62, 0.96, 3.77], "Zr82": [2.57, 9.82, 9.11], "Zr83": [2.13, -1.22, 3.24], "Zr84": [5.73, 3.05, 4.8], "Zr85": [5.13, 9.99, 3.16], "Zr86": [10.4, 0.12, 8.64], "Zr87": [6.22, 5.5, 7.68], "Zr88": [1.07, 3.33, 8.03], "Zr89": [9.64, 2.4, 0.26], "Zr90": [5.27, 7.92, 9.79], "Zr91": [7.38, -0.11, 5.74], "Zr92": [3.96, 6.89, 4.46], "Zr93": [7.01, 7.96, 5.35], "Zr94": [8.51, 2.8, 7.26], "Zr95": [2.76, 7.63, 1.37], "Zr96": [10.51, 8.19, 8.39], "Zr97": [3.4, 4.5, 9.7], "Zr98": [1.14, 4.1, 4.72], "Zr99": [0.68, 5.1, 1.08], "Zr100": [4.07, 1.07, 11.47], "Zr101": [4.12, 10.05, 6.43], "Zr102": [8.82, 4.11, 3.72], "Zr103": [6.63, 3.13, 10.69], "Zr104": [2.4, 1.22, 5.74], "Zr105": [7.3, 1.0, 2.21], "Zr106": [9.49, 5.68, 6.56], "Zr107": [9.9, 9.42, 5.4], "Te108": [3.86, 4.08, 2.33]}}, "gap_in_hse06_ev": 5.28, "gap_in_r2scan_ev": 4.11, "levels": [{"charges": "+2/+1", "above_valence_edge_in_hse06_ev": 2.91, "below_conduction_edge_in_hse06_ev": 2.37, "above_valence_edge_in_r2scan_ev": 2.13}, {"charges": "+1/0", "above_valence_edge_in_hse06_ev": 1.83, "below_conduction_edge_in_hse06_ev": 3.45, "above_valence_edge_in_r2scan_ev": 1.14}, {"charges": "0/−1", "above_valence_edge_in_hse06_ev": 3.96, "below_conduction_edge_in_hse06_ev": 1.32, "above_valence_edge_in_r2scan_ev": 3.15}, {"charges": "+2/0", "above_valence_edge_in_hse06_ev": 2.37, "below_conduction_edge_in_hse06_ev": 2.91, "above_valence_edge_in_r2scan_ev": 1.63}], "vertical_levels": [{"from_charge": "+2", "to_charge": "+1", "above_valence_edge_in_hse06_ev": 4.44, "below_conduction_edge_in_hse06_ev": 0.84}, {"from_charge": "+1", "to_charge": "+2", "above_valence_edge_in_hse06_ev": 1.21, "below_conduction_edge_in_hse06_ev": 4.07}, {"from_charge": "+1", "to_charge": "0", "above_valence_edge_in_hse06_ev": 3.28, "below_conduction_edge_in_hse06_ev": 2.0}, {"from_charge": "0", "to_charge": "+1", "above_valence_edge_in_hse06_ev": 0.26, "below_conduction_edge_in_hse06_ev": 5.02}, {"from_charge": "−1", "to_charge": "0", "above_valence_edge_in_hse06_ev": 1.77, "below_conduction_edge_in_hse06_ev": 3.51}], "u_by_charge_in_hse06_ev": {"+1": -1.09, "0": 2.13}, "states_in_hse06": [{"charge": "+2", "unpaired_electrons": 0, "lowest_of_the_charges_tried_at_fermi_levels": "below 2.37 eV", "formation_energy_in_r2scan_ev": 5.32, "correction_included_in_hse06_ev": 0.33, "bonds_of_the_added_Te": "O at 1.86, O at 1.91, O at 1.96, O at 1.97, O at 1.99, O at 1.99 Å", "unpaired_electrons_tried_in_either_method": [0], "starts": {"HSE06": 1, "r²SCAN": 9}, "largest_force_ev_per_angstrom": 0.034, "relaxed_positions_of_atoms_that_moved_over_0.15_angstrom": {"O4": [5.53, 4.42, 1.41], "O5": [1.3, 9.2, 1.38], "O7": [5.84, 11.02, 7.35], "O8": [2.36, 5.84, 5.41], "O9": [10.04, 6.35, 0.82], "O10": [9.98, 3.72, 1.99], "O12": [8.18, 4.13, 5.69], "O13": [11.34, 8.67, 4.04], "O14": [4.79, 4.59, 4.1], "O16": [4.93, 7.52, 0.79], "O18": [5.7, 1.67, 1.19], "O19": [8.31, 4.27, 10.91], "O23": [7.59, 6.57, 6.43], "O26": [2.44, 5.86, 0.2], "O27": [3.48, 10.79, 4.6], "O31": [3.34, 3.17, 0.77], "O32": [5.74, 7.73, 3.47], "O33": [5.15, 0.93, 9.72], "O35": [1.17, 6.79, 2.25], "O36": [7.59, 5.83, 3.43], "O39": [9.54, 9.45, 1.36], "O40": [6.81, 6.63, 9.26], "O45": [2.03, 4.29, 2.82], "O46": [8.05, 9.28, 6.09], "O51": [3.38, 8.62, 10.38], "O52": [5.58, 3.74, 6.72], "O56": [7.84, 1.65, 0.18], "O57": [8.89, 8.22, 3.86], "O61": [2.84, 11.01, 7.36], "O62": [4.23, 2.35, 3.19], "O65": [3.88, 6.02, 2.43], "O67": [4.96, 6.53, 6.15], "O72": [5.86, 9.54, 5.1], "Zr76": [7.05, 0.07, 9.02], "Zr79": [10.36, 7.84, 2.42], "Zr80": [0.31, 10.92, 0.5], "Zr84": [5.69, 2.69, 4.81], "Zr91": [7.47, -0.23, 5.68], "Zr92": [3.84, 6.77, 4.44], "Zr93": [7.26, 7.8, 4.91], "Zr101": [4.23, 9.93, 6.35]}}, {"charge": "+1", "unpaired_electrons": 1, "carriers": "on or beside the defect", "formation_energy_in_r2scan_ev": 7.45, "correction_included_in_hse06_ev": 0.09, "bonds_of_the_added_Te": "O at 1.90, O at 1.94, O at 2.01, O at 2.15, O at 2.17, O at 2.33 Å", "atoms_with_most_spin": [{"atom": "Te108", "spin": 0.24}, {"atom": "O31", "spin": 0.19, "from_the_added_atom_angstrom": 2.2, "bonds": "Zr at 2.07, Te at 2.17, Zr at 2.33 Å"}, {"atom": "O4", "spin": 0.13, "from_the_added_atom_angstrom": 2.3, "bonds": "Zr at 2.03, Zr at 2.09, Te at 2.33 Å"}, {"atom": "O65", "spin": 0.1, "from_the_added_atom_angstrom": 2.1, "bonds": "Zr at 2.08, Te at 2.15, Zr at 2.17, Zr at 2.30 Å"}], "other_minima": [{"uncorrected_energy_over_this_in_hse06_ev": 0.06, "unpaired_electrons": 1}], "unpaired_electrons_tried_in_either_method": [1], "starts": {"HSE06": 3, "r²SCAN": 14}, "largest_force_ev_per_angstrom": 0.021, "relaxed_positions_of_atoms_that_moved_over_0.15_angstrom": {"O4": [5.71, 4.55, 1.21], "O5": [1.3, 9.2, 1.38], "O7": [5.85, 11.03, 7.33], "O8": [2.36, 5.84, 5.43], "O9": [10.07, 6.36, 0.82], "O10": [9.98, 3.74, 2.0], "O13": [11.35, 8.68, 4.04], "O14": [4.83, 4.64, 4.1], "O18": [5.68, 1.76, 1.17], "O19": [8.48, 4.21, 10.82], "O23": [7.57, 6.58, 6.45], "O27": [3.46, 10.82, 4.62], "O33": [5.16, 0.85, 9.67], "O35": [1.17, 6.8, 2.25], "O36": [7.59, 5.87, 3.44], "O39": [9.54, 9.45, 1.35], "O40": [6.82, 6.61, 9.3], "O45": [1.96, 4.31, 2.85], "O46": [8.05, 9.3, 6.09], "O56": [7.83, 1.65, 0.18], "O57": [8.89, 8.24, 3.86], "O61": [2.83, 11.0, 7.37], "O62": [4.21, 2.35, 3.35], "O65": [3.91, 6.14, 2.47], "O67": [4.95, 6.53, 6.2], "O72": [5.86, 9.57, 5.11], "Zr76": [7.07, 0.07, 9.01], "Zr79": [10.37, 7.85, 2.42], "Zr80": [0.31, 10.91, 0.48], "Zr84": [5.68, 2.76, 4.82], "Zr91": [7.46, -0.22, 5.67], "Zr92": [3.85, 6.78, 4.45], "Zr93": [7.27, 7.81, 4.92], "Zr101": [4.22, 9.93, 6.35], "Te108": [3.84, 4.0, 2.47]}}, {"charge": "0", "unpaired_electrons": 0, "carriers": "on or beside the defect", "lowest_of_the_charges_tried_at_fermi_levels": "above 2.37 eV and below 3.96 eV", "formation_energy_in_r2scan_ev": 8.59, "bonds_of_the_added_Te": "O at 1.89, O at 1.91, O at 1.97, O at 2.27 Å", "unpaired_electrons_tried_in_either_method": [0, 2], "starts": {"HSE06": 2, "r²SCAN": 33}, "largest_force_ev_per_angstrom": 0.022, "relaxed_positions_of_atoms_that_moved_over_0.15_angstrom": {"O3": [9.97, 6.14, 8.58], "O4": [6.17, 4.82, 0.95], "O7": [5.85, 11.08, 7.41], "O9": [10.01, 6.28, 0.63], "O14": [5.92, 5.31, 4.06], "O18": [5.58, 1.97, 1.25], "O19": [8.66, 4.07, 10.65], "O25": [4.26, 1.33, 6.37], "O29": [1.16, 0.22, 2.2], "O31": [2.85, 2.51, 1.04], "O32": [5.86, 7.96, 3.53], "O33": [5.19, 0.9, 9.67], "O36": [8.42, 5.93, 2.9], "O44": [7.98, 4.56, 8.07], "O47": [5.26, 3.95, 9.42], "O61": [2.53, 10.82, 7.4], "O62": [4.24, 3.09, 3.82], "O65": [3.93, 6.09, 2.63], "Zr84": [6.02, 3.44, 4.8], "Zr97": [3.31, 4.63, 9.56], "Zr99": [0.62, 5.19, 0.95], "Zr100": [4.13, 0.91, 11.42], "Zr102": [8.96, 4.16, 3.67], "Zr103": [6.78, 3.24, 10.65], "Te108": [3.67, 3.89, 2.2]}}, {"charge": "−1", "unpaired_electrons": 1, "carriers": "on or beside the defect", "lowest_of_the_charges_tried_at_fermi_levels": "above 3.96 eV", "formation_energy_in_r2scan_ev": 11.74, "correction_included_in_hse06_ev": 0.03, "bonds_of_the_added_Te": "O at 1.94, O at 1.95, O at 2.24 Å", "atoms_with_most_spin": [{"atom": "Te108", "spin": 0.55}], "other_minima": [{"uncorrected_energy_over_this_in_hse06_ev": 0.4, "unpaired_electrons": 1}, {"uncorrected_energy_over_this_in_hse06_ev": 0.89, "unpaired_electrons": 1, "carriers": "some trapped elsewhere in the film"}], "unpaired_electrons_tried_in_either_method": [1], "starts": {"HSE06": 3, "r²SCAN": 19}, "largest_force_ev_per_angstrom": 0.047, "relaxed_positions_of_atoms_that_moved_over_0.15_angstrom": {"O4": [6.06, 4.76, 0.98], "O7": [5.87, 11.09, 7.44], "O9": [10.05, 6.28, 0.61], "O14": [5.99, 5.42, 4.08], "O19": [8.62, 4.07, 10.68], "O22": [10.19, 2.7, 4.56], "O25": [4.26, 1.19, 6.41], "O31": [3.09, 2.86, 0.32], "O32": [5.84, 8.0, 3.52], "O33": [5.23, 0.92, 9.7], "O34": [-0.32, 5.51, 4.48], "O36": [8.51, 5.92, 2.88], "O61": [2.47, 10.77, 7.38], "O62": [4.26, 3.22, 4.21], "O65": [3.94, 6.15, 2.62], "O68": [7.39, 2.91, 3.24], "Zr84": [6.12, 3.53, 4.83], "Zr99": [0.67, 5.19, 0.94], "Zr102": [9.01, 4.16, 3.64], "Zr103": [6.75, 3.23, 10.68], "Te108": [3.64, 3.52, 2.39]}}]}